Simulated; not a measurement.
{"formula": "WO(P2O7)", "space_group": "C2/m", "property": "refractive index and optical absorption", "method": {"name": "r²SCAN+rVV10 by independent particles, moved to HSE06's gap, without excitons, local fields, phonons or spin–orbit coupling", "program": "dft", "known_error": "In our tests on 54 crystals with direct gaps over 1.2 eV, it missed the refractive index measured below the gap by 3% on average, while Abbe numbers were about a quarter too high, and absorption near the edge was often only half the measured."}, "notes": ["Local fields would lower the index and the absorption most for light polarised perpendicular to its layers. In our tests on four layered semiconductors, that index less the one within the layers was 0.2 to 0.6 too high, so a large birefringence may be half the real one, and a small one many times too small or of the wrong sign. If p, d or f levels of W form a band edge, spin–orbit coupling mixes them, which can brighten a weak or forbidden transition, though not one that parity forbids, and can shrink the spread between polarisations.", "The onsets share the error of HSE06's gap. In our tests on 25 oxides of early transition metals to which it gave 2 to 4 eV, HSE06 missed the measured gap, mostly an edge of absorption, by 0.4 eV on average, and was usually too wide.", "Coordinates of k are in the reciprocal axes of the conventional cell.", "The remaining notes are on the crystal's structure and ground state.", "The gap in r²SCAN+rVV10 is typically 20 to 30% too narrow, by our tests."], "caution": "Some of these results are doubtful; see the notes after them.", "values": {"refractive_index_at_long_wavelengths": 1.87, "electronic_permittivity": 3.48, "refractive_index_at_589_nm": 1.91, "refractive_index_at_589_nm_by_polarisation": {"nearly perpendicular to the ab plane": 1.84, "along b": 1.93, "at 5° from a": 1.95}, "birefringence_at_long_wavelengths": 0.105, "birefringence_at_589_nm": 0.107, "abbe_number": 27, "onset_of_direct_absorption_at_1_per_μm_eV": 4.1, "onset_above_band_gap_eV": 0.48, "onset_of_direct_absorption_at_10_per_μm_eV": 4.78, "direct_absorption_at_589_nm_per_μm": 0, "efficiency_of_an_ideal_solar_cell_0.5_μm_thick_by_direct_absorption_percent": 0.2}, "structure": {"cell": {"a": 15.391, "b": 5.148, "c": 6.901, "beta": 102.55}, "sites": [["W", "4i", 0.0996, 0, 0.2943], ["P", "4i", 0.3365, 0, 0.9531], ["P", "4i", 0.3406, 0, 0.3866], ["O", "4i", 0.0126, 0, 0.7554], ["O", "4i", 0.2424, 0, 0.3611], ["O", "4i", 0.2399, 0, 0.8814], ["O", "4i", 0.3733, 0, 0.1872], ["O", "8j", 0.112, 0.2648, 0.1088], ["O", "8j", 0.1141, 0.2621, 0.5012]], "relaxed_in": "r²SCAN+rVV10", "starting_structure": "a calculated one from the Materials Project"}, "ground_state": {"method": "r²SCAN+rVV10", "program": "dft", "energy_above_hull_meV_per_atom": 0, "magnetic_order": "none"}, "notes_on_the_results": {"notes": ["Every transition is moved up by 1.09 eV, which makes the least direct gap 3.62 eV, as in HSE06. That is also its band gap, to within 0.02 eV.", "The transition across r²SCAN+rVV10's least direct gap, at the zone-boundary point k = (1, 0, 0), is forbidden or nearly so: its Kane energy 2|p|²/m is under 0.01 eV. The first transition at that point whose mean Kane energy is 1 eV or more lies 1.26 eV higher.", "Direct absorption that is under 1 per μm, but can still matter in a thick piece, begins at the least direct gap of 3.62 eV.", "Some polarisation reaches 1 per μm at 3.72 eV, but from 3.83 to 4.04 eV none does, and only at 4.77 eV do they all.", "Up to 11 eV, the mean ε₂, smoothed, has peaks of 3.6 at 5.8 eV, 3.9 at 6.7 eV and 1.6 at 8.2 eV.", "A weaker band lies below the main absorption, and the onset at 1 per μm may be either's."]}, "run_times": {"this_property": ["HSE06 single point with band energies (22 atoms, 48 k-points, bands at 2 k-points): 98 s on 16 vCPUs (Intel Xeon).", "r²SCAN+rVV10 single point with independent-particle optics, 2 runs (22 atoms, 72 k-points): 12 s (1 k-point for the optics, 44 empty bands) and 2.9 min (71 empty bands) on 16 vCPUs.", "Together these used 75 vCPU-minutes."]}}